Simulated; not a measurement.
{"formula": "RbAgTe", "space_group": "P6_3/mmc", "property": "relaxed structure and formation energy", "method": {"name": "r²SCAN+rVV10", "program": "dft"}, "notes": ["A learned potential took the relaxation's first steps, and DFT finished it. No distortion of lower symmetry was looked for, except any that an order of spins or orbitals brings, so the crystal may be unstable against one.", "The values with spin–orbit coupling rest on a further run, with no atom moved. All the others leave it out.", "The hull is built from a list of measured and predicted phases of these elements, in the same method. Most of those were relaxed by a learned potential and then loosely by DFT, which in a few left the potential's cell as it was.", "In our tests the cohesive energies of 22 transition metals missed by 0.4 eV per atom on average, and a compound carries its elements' errors in proportion.", "The formation energy is relative to bcc Rb, fcc Ag and trigonal Te.", "r²SCAN+rVV10 puts Cu's and Ag's filled d levels too high, so such a compound's gap is typically 0.6 to 1.1 eV too narrow, and can close.", "With spin–orbit coupling a gap in r²SCAN+rVV10 is usually too narrow, so it needn't be nearer the real one than the gap without."], "structure": {"cell": {"a": 4.796, "c": 10.058}, "sites": [["Rb", "2a", 0, 0, 0], ["Ag", "2c", "1/3", "2/3", 0.25], ["Te", "2d", "1/3", "2/3", 0.75]], "relaxed_in": "r²SCAN+rVV10", "before_relaxation": {"source": "a calculated one from the Open Quantum Materials Database", "space_group": "P6_3/mmc", "cell": {"a": 4.829, "c": 10.486}, "sites": [["Rb", "2a", 0, 0, 0], ["Ag", "2c", "1/3", "2/3", 0.25], ["Te", "2d", "1/3", "2/3", 0.75]]}}, "values": {"formation_energy_eV_per_atom": -0.747, "energy_above_hull_meV_per_atom": 0, "cohesive_energy_eV_per_atom": 2.91, "band_gap_eV": 0.93, "gap_is_direct": true, "least_direct_gap_eV": 0.93, "density_g_per_cm3": 5.32, "volume_Å3_per_atom": 33.39, "magnetic_order": "none", "formation_energy_with_spin_orbit_eV_per_atom": -0.741, "band_gap_with_spin_orbit_eV": 0.77, "least_direct_gap_with_spin_orbit_eV": 0.77, "dimensions_of_bonding": 3, "is_polar": false, "nearest_neighbours_Å": {"Ag–Te": 2.77, "Rb–Ag": 3.74}, "neighbours": {"Rb": "6 Ag at 3.74 Å and 6 Te at 3.74 Å [RbTe₆ octahedron, angles 80 to 100°]", "Ag": "3 Te at 2.77 Å and 6 Rb at 3.74 Å [AgTe₃ trigonal plane]", "Te": "3 Ag at 2.77 Å and 6 Rb at 3.74 Å [TeAg₃Rb₆ tricapped trigonal prism]"}, "lowest_mixture_of_other_formulas": [{"formula": "RbAg3Te2", "space_group": "C2/m", "share_of_atoms": 0.571, "formation_energy_eV_per_atom": -0.451, "structure_is_from": "the Materials Project"}, {"formula": "Rb5Te3", "space_group": "I4/m", "share_of_atoms": 0.381, "formation_energy_eV_per_atom": -1.175, "structure_is_by_analogy": true}, {"formula": "Ag", "share_of_atoms": 0.048}], "energy_above_that_mixture_meV_per_atom": -41}, "notes_on_the_results": {"notes": ["Through its 3 Te, Ag shares corners with 6 Ag (Ag–Te–Ag 120°). That count leaves out Rb.", "An estimate puts this formula's other structure higher. It rests on a stored DFT result in the DFT code's r²SCAN, shifted by a fit to the scale of the DFT code's r²SCAN+rVV10. Only the shift depends on a structure that a learned potential relaxed. The nearest is in space group Pmma, and is estimated to lie about 65 meV per atom higher.", "The relaxed crystal is itself among the listed phases, one from OQMD.", "No moments survive from a start with parallel spins.", "The band gap is direct, at Γ."], "on_the_method": {"known_error": "On compounds with a large volume per atom in our tests, it missed measured formation enthalpies by 0.06 eV per atom and volumes by 1.7% on average. Its competing phases and elements may have used any of our builds. Put on one zero, their energies agreed within 0.13 meV per atom in nine of ten, but about one magnetic run in fifty ended in another state."}}, "run_times": {"relaxation_and_ground_state": ["The learned potential PET-MAD, first guess at the structure, which DFT may not use (6 atoms): 15 s on 4 vCPUs (AMD EPYC).", "r²SCAN+rVV10 single point, 3 runs (6 atoms): from 7 s (81 k-points) to 11 s (75 k-points, spin-polarised) on 4 vCPUs (Intel Xeon), summing to 28 s.", "r²SCAN+rVV10 relaxation (6 atoms, 108 k-points, 5 steps): 15 s on 4 vCPUs (Intel Xeon).", "r²SCAN+rVV10 single point with band energies, 2 runs (6 atoms, 147 k-points): 10 s (bands at 3 k-points) and 20 s (bands at 84 k-points) on 4 vCPUs (Intel Xeon).", "r²SCAN+rVV10+SOC single point with band energies (6 atoms, 81 k-points, bands at 7 k-points): 16 s on 4 vCPUs (Intel Xeon).", "r²SCAN+rVV10+SOC single point with band energies (6 atoms, 81 k-points, with a search for the band edges over many further k-points): 7 s on 16 vCPUs (Intel Xeon).", "Together these used 8.8 vCPU-minutes."]}}